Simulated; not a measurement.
{"formula": "Ba3Cu2Sb4", "space_group": "C2/m", "property": "plasma frequency and Fermi velocity", "method": {"name": "r²SCAN+rVV10", "program": "The DFT code and BoltzTraP2 26.3.1", "known_error": "In our tests on 28 metals, its plasma frequencies missed the measured ones by 13% in the median and were mostly too high, most of all in the magnets Fe and FeSn, at 1.7 and 2.6 times the measured."}, "notes": ["BoltzTraP2 interpolated the bands from 516 irreducible k-points. The sums over the Fermi surface are at 300 K, without spin–orbit coupling. The plasma frequency is Drude's, unscreened. All electrons are taken to have one mean free path λ, which isn't calculated. Correlations that make electrons heavier are left out."], "structure": {"cell": {"a": 17.814, "b": 4.592, "c": 7.736, "beta": 112.99}, "sites": [["Ba", "2a", 0, 0, 0], ["Ba", "4i", 0.1465, 0, 0.6037], ["Cu", "4i", 0.3403, 0, 0.0512], ["Sb", "4i", 0.2066, 0, 0.1276], ["Sb", "4i", 0.4904, 0, 0.3123]], "relaxed_in": "r²SCAN+rVV10", "starting_structure": "a calculated one from the Open Quantum Materials Database"}, "values": {"plasma_frequency_eV": 2.21, "rms_fermi_velocity_1e5_m_per_s": 3.78, "resistivity_times_mean_free_path_1e-16_ohm_m2": 42.0, "lowest_plasma_frequency_eV": 1.09, "highest_plasma_frequency_eV": 3.32, "resistivity_times_mean_free_path_along_best_axis_1e-16_ohm_m2": 19.8, "resistivity_times_mean_free_path_along_worst_axis_1e-16_ohm_m2": 131}, "ground_state": {"method": "r²SCAN+rVV10", "program": "dft", "energy_above_hull_meV_per_atom": 89, "magnetic_order": "none"}, "notes_on_the_results": {"notes": ["The plasma frequency is 3.32 eV along b, 1.57 at 26° from [101] and 1.09 at 19° from [10−1], with a root mean square of 2.21. On their own k-mesh, these sums have 0.42 states per eV and atom at the Fermi level.", "The resistivity times λ is 19.8 × 10⁻¹⁶ Ω m² along b, 74.7 at 20° from [101] and 131 at 23° from c, with a harmonic mean of 42.0.", "The remaining notes are on the crystal's structure and ground state.", "Another structure of this formula, one from Alexandria in space group C2/m too but with its atoms arranged differently, lies 50 meV per atom below the crystal."]}, "run_times": {"this_property": ["r²SCAN+rVV10 single point with band energies, 5 runs (9 atoms, 160 k-points): from 16 s (bands at 72 k-points) to 39 s (bands at 516 k-points) on 16 vCPUs (Intel Xeon), summing to 2.3 min.", "BoltzTraP2, band interpolation and Boltzmann transport, 3 runs (9 atoms, 5 bands): from 2 s (72 irreducible k-points) to 4 s (516 irreducible k-points) on 4 vCPUs (Intel Xeon), summing to 9 s.", "Together these used 38 vCPU-minutes."]}}